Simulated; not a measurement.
{"property": "migration barrier, by several methods", "host": "Y3Al5O12", "host_structure": "garnet", "defect": "interstitial C", "charge": -2, "unpaired_electrons": 0, "definition": "The highest point of the lowest path that was found on which the guest can travel without end in at least one direction, counted from the defect's lowest form (a form is a relaxed local minimum), at a fixed charge and spin. As for diffusion in equilibrium, the path needn't pass through that form, though a guest that starts there has to get out of it first. The guest may take a host atom's site while that atom stays beside it (within 3.3 Å for the lowest form, unless the path has a lower one, and about 4.7 Å on the way, or 0.3 Å more in the larger cell). It leaves out the energy to form the defect, and any trapping at others. That path is r²SCAN's, for travel in all three dimensions. A rough first look in r²SCAN tried the charges +4, +2, 0 and −2. This one was taken as the lowest of those over part of the gap. It needn't be the stable one at a given Fermi level.", "in_every_method": "The structures are r²SCAN's, in fixed supercells on the host's r²SCAN lattice, and the other methods' values are at those. A method shares the doubts of those that it builds on. There is no zero-point, thermal or spin–orbit term, and the two functionals have no added dispersion term. The values are for supercells with no spin polarisation, and a state with opposite moments on two parts of the defect can be lower. A charged cell has a uniform background, and no correction, which would nearly cancel in a barrier.", "check_against_measurements": "The only measured barriers of interstitials in oxides were of H, Li and He in TiO₂, SnO₂ and In₂O₃. The methods agreed far better with each other than with those. The search can miss a lower form or path, which no later method would mend, and a measured barrier can include trapping or be along a harder direction.", "methods": [{"method": "r²SCAN", "program": "dft", "how": "Plane-wave PAW DFT, on the host's r²SCAN lattice, with the supercell fixed and all atoms free. Forms were relaxed from many starts and joined by climbing-image elastic bands, in r²SCAN at 420 eV, in 80 sites with one mean-value k-point. The search then went on from its low forms and hops in 320 sites with the Γ point. In all it took 212 relaxations and 134 bands in r²SCAN. r²SCAN's barrier is from single points on the deciding structures, at 520 eV with one mean-value k-point. Those runs were made earlier, and aren't among the times below.", "known_error": "It missed 5 measured barriers in oxides by 0.42 eV on average (at worst 1.16 too low).", "barrier_eV": 1.34}, {"method": "HSE06", "program": "dft", "how": "r²SCAN's value, plus the change from r²SCAN to HSE06 in self-consistent single points, in 80 sites at 520 eV with one mean-value k-point.", "known_error": "It missed 5 measured barriers in oxides by 0.44 eV on average (at worst 1.17 too low).", "barrier_eV": 1.39}, {"method": "RPA+ on r²SCAN's orbitals", "program": "dft", "how": "r²SCAN's value, plus the change from r²SCAN to exact exchange with random-phase correlation and a local short-range correction, evaluated once on r²SCAN's orbitals. That is for the whole cell of 80 sites at 500 eV, without the cores' correlation, at the one k-point (½, ½, 0).", "known_error": "It missed 5 measured barriers in oxides by 0.47 eV on average (at worst 1.16 too low). Another k-point moved its change by up to 0.24 eV in a test with a small gap, and by 0.03 or less in four others.", "barrier_eV": 1.41, "each_run_with_its_scf": ["8.4 minutes on 32 vCPUs, with 16 GiB", "7.1 minutes on 32 vCPUs, with 16 GiB"]}, {"method": "RPA+ on HSE06's orbitals", "program": "dft", "how": "HSE06's value, plus the change from HSE06 to exact exchange with random-phase correlation and a local short-range correction, evaluated once on HSE06's orbitals. That is for the whole cell of 80 sites at 500 eV, without the cores' correlation, at the one k-point (½, ½, 0).", "known_error": "It missed 5 measured barriers in oxides by 0.47 eV on average (at worst 1.16 too low). Other k-points moved its change by up to 0.05 eV in five hops in Si and Ge.", "barrier_eV": 1.42, "each_run_with_its_scf": ["13.1 minutes on 32 vCPUs, with 25 GiB", "13.0 minutes on 32 vCPUs, with 24 GiB"]}, {"method": "CCSD(T) embedded in RPA+", "program": "dft", "how": "The value in RPA+ on HSE06's orbitals, plus the change when coupled cluster with singles, doubles and perturbative triples replaces it for 46 electrons on and around 1 C, 3 O, 3 Al and 2 Y, in the same cell and at the same k-point. It keeps about 8 to 11 virtual natural orbitals for each occupied one, with an MP2 correction for more. The rest of the crystal stays in RPA+.", "known_error": "It missed 5 measured barriers in oxides by 0.46 eV on average (at worst 1.13 too low). A larger region or more virtual orbitals moved it by up to 0.03 eV in five simple closed-shell hops.", "barrier_eV": 1.46, "each_run_with_its_scf_and_rpa": ["27.4 minutes on 32 vCPUs, with 27 GiB", "27.8 minutes on 32 vCPUs, with 27 GiB"]}], "warnings_in_those_runs": {"correlation_precision": "With these settings, the correlated method runs partly below double precision."}, "structures": {"about": "r²SCAN's places in the smaller cell, in Å, of the atoms near the change, at the minimum and then at the saddle, where like atoms are paired by nearness. The saddle needn't lie beside the minimum, so the arrows needn't show a single hop, and an atom's periodic image may be nearer to the guest than the place that is shown. A star marks CCSD(T)'s region.", "unit_cell_ang": [[12.009, 0.0, 0.0], [0.0, 12.009, 0.0], [0.0, 0.0, 12.009]], "supercell_ang": [[-6.005, 6.005, 6.005], [6.005, -6.005, 6.005], [6.005, 6.005, -6.005]], "atoms": ["C* 0.00 0.00 0.00 → -0.32 -0.60 0.59", "O* 1.47 0.32 -0.18 → 0.41 0.28 -0.44", "Al* 1.08 -1.40 -0.69 → 0.99 -1.41 -0.60", "Al* -0.56 1.81 -0.62 → -0.47 1.83 -0.66", "Al* 2.36 1.60 0.82 → 2.47 1.72 0.85", "Y* -0.50 0.22 2.38 → -0.64 0.22 2.54", "Y* -1.84 -1.21 -0.60 → -1.96 -1.36 -0.61", "O* 1.26 2.61 -0.23 → 1.34 2.53 -0.26", "O* 2.21 -0.94 -1.99 → 2.19 -0.84 -1.88", "O -1.73 -1.68 1.79 → -1.87 -1.84 1.95", "O 0.11 1.39 -2.46 → 0.13 1.45 -2.52", "O 1.91 0.50 2.19 → 1.95 0.52 2.02", "O 3.75 1.15 -0.28 → 3.69 1.11 -0.30", "Y 2.39 1.60 -2.05 → 2.46 1.70 -2.13", "O 2.20 -2.05 0.58 → 2.23 -1.97 0.57", "O -1.18 2.19 1.18 → -1.06 2.13 1.14", "Al -0.50 -2.79 2.36 → -0.46 -2.74 2.33", "O -2.33 1.17 -1.02 → -2.21 1.15 -1.05", "O -0.10 -2.60 -1.32 → -0.07 -2.60 -1.41", "O 0.72 -1.69 2.99 → 0.75 -1.70 3.10", "Y 4.00 -1.28 -0.64 → 4.00 -1.29 -0.66", "Al 2.49 -1.30 2.38 → 2.47 -1.27 2.36"]}, "run_times": ["r²SCAN single point, in the DFT code, 2 runs (81 atoms): 8 to 9 s each on 16 vCPUs (AMD EPYC).", "HSE06 single point, in the DFT code, 2 runs (81 atoms): 32 to 35 s each on 16 vCPUs (AMD EPYC).", "RPA+ single point on r²SCAN's orbitals, in the DFT code, 2 runs (81 atoms): 428 to 504 s each on 32 vCPUs (AMD EPYC).", "RPA+ single point on HSE06's orbitals, in the DFT code, 2 runs (81 atoms): 783 to 786 s each on 32 vCPUs (AMD EPYC).", "CCSD(T) within RPA+ single point on HSE06's orbitals, in the DFT code, 2 runs (81 atoms): 1,645 to 1,670 s each on 32 vCPUs (AMD EPYC)."]}